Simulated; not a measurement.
{"formula": "RbAg2F5", "space_group": "C2/c", "property": "Bader charges", "method": {"name": "r²SCAN, with Bader's analysis of the density", "program": "our DFT code", "known_error": "In our tests on over 100 crystals, our DFT code's and VASP's mean charges of an element differed by 0.01 e in the median, and by about 0.3 e at most, in perchlorates, where our DFT code's match a calculation with all the electrons."}, "notes": ["Sites are numbered by element in the order of the structure's list, and are given only where an element's atoms differ by 0.05 e or more.", "A Bader charge is not an oxidation state: in a salt it's usually smaller, and in an alloy it also counts how the atoms share the space.", "Our own script averages the atoms' charges, and gives any maximum of the density on a bond between two like atoms of a non-metal or metalloid to those atoms.", "The remaining notes are on the crystal's structure and ground state.", "r²SCAN can choose the wrong magnetic order, or give one to a crystal that really has none."], "caution": "The crystal's structure or ground state is in some doubt; see the notes after the results.", "values": {"mean_charges_e": {"Rb": 0.93, "Ag": 1.22, "F": -0.67}, "charges_of_unlike_sites_e": {"Ag1": 1.19, "Ag2": 1.25}, "mean_basin_volumes_Å3": {"Rb": 26.8, "Ag": 16.1, "F": 15.5}}, "structure": {"cell": {"a": 9.537, "b": 11.48, "c": 6.456, "beta": 126.37}, "sites": [["Rb", "4e", 0, 0.3387, 0.25], ["Ag", "4a", 0, 0, 0], ["Ag", "4c", 0.25, 0.25, 0], ["F", "4e", 0, 0.6777, 0.25], ["F", "8f", 0.163, 0.1316, 0.2305], ["F", "8f", 0.1923, 0.1205, 0.734]], "relaxed_in": "r²SCAN", "starting_structure": "a calculated one, made by putting other elements into a structure from the Materials Project or the Crystallography Open Database and relaxing it with the learned potential PET-OMat"}, "ground_state": {"method": "r²SCAN", "program": "our DFT code", "energy_above_hull_meV_per_atom": 41, "magnetic_order": "antiferromagnetic"}, "notes_on_the_results": {"notes": ["The basins leave out 4% of the cell, where the density is under 0.001 electrons per bohr³.", "The remaining notes are on the crystal's structure and ground state.", "The crystal's relaxation moved far from the starting structure.", "The crystal's relaxation began in space group Imma with 16 atoms in the primitive cell, and didn't keep that symmetry.", "Against the structure on which the magnetic orders were first compared, the lowest one's relaxation strains the crystal by up to 5.5% and shifts atoms by up to 0.38 Å.", "Without a U, the gap in r²SCAN of a compound with moments on an open d shell can be several times too narrow."]}, "run_times": {"this_property": ["Our DFT code, r²SCAN single point with Bader charges (16 atoms, 150 k-points, spin-polarised): 55 s on 16 vCPUs (Intel Xeon)."]}}